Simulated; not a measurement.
{"formula": "YScCr2B8", "space_group": "P2/m", "property": "electric field gradients and quadrupole couplings", "method": {"name": "r²SCAN", "program": "dft", "known_error": "In our tests on 74 crystals, none a known magnet or with a U, 83 quadrupole couplings lay typically 10% from the measured ones, but small ones can be far off, and in four salts with nearly degenerate d orbitals Fe's Mössbauer splittings were mostly 1.6 to 3 times too large."}, "notes": ["The gradients are for atoms at rest. Vzz is the tensor's principal value of largest size. A coupling is the size of eQVzz/h, for the isotope's tabulated quadrupole moment Q (Stone, IAEA, INDC(NDS)-0833, 2021). A site's number counts its element's sites in the structure's order.", "The gradients are those of the magnetic state, whose order, uneven filling of the orbitals or slight distortion can give a site a gradient or an asymmetry that the structure's symmetry forbids. Where it makes a site's atoms differ, the largest is given. An NQR line leaves out the hyperfine field of that order, which would split it.", "The remaining notes are on the crystal's structure and ground state.", "r²SCAN puts the magnetic metals Cr, Fe and Co too low in energy beside many of their compounds, so one that has been made can seem unstable, most of all where that element is among its competing phases.", "r²SCAN can give a metal moments that are too large, or that the real one lacks, and can choose the wrong order."], "caution": "Some of these results are doubtful; see the notes after them.", "structure": {"cell": {"a": 5.877, "b": 3.388, "c": 11.352, "beta": 90.31}, "sites": [["Y", "2m", 0.1254, 0, 0.1525], ["Sc", "2m", 0.3753, 0, 0.6496], ["Cr", "2m", 0.1283, 0, 0.4183], ["Cr", "2m", 0.3731, 0, 0.9157], ["B", "2n", 0.0263, 0.5, 0.6905], ["B", "2n", 0.1164, 0.5, 0.5477], ["B", "2n", 0.1375, 0.5, 0.9674], ["B", "2n", 0.2173, 0.5, 0.8123], ["B", "2n", 0.2886, 0.5, 0.3171], ["B", "2n", 0.3662, 0.5, 0.4688], ["B", "2n", 0.3878, 0.5, 0.0473], ["B", "2n", 0.4787, 0.5, 0.1949]], "relaxed_in": "r²SCAN", "starting_structure": "a calculated one from the Open Quantum Materials Database"}, "values": {"sites": {"Y": {"Vzz_1e21_V_per_m2": -2.89, "asymmetry": 0.74}, "Sc": {"Vzz_1e21_V_per_m2": -1.47, "asymmetry": 0.42, "isotope": "45Sc", "quadrupole_coupling_size_MHz": 7.83, "highest_NQR_line_MHz": 1.65}, "Cr1": {"Vzz_1e21_V_per_m2": -2.14, "asymmetry": 0.83, "isotope": "53Cr", "quadrupole_coupling_size_MHz": 7.78, "highest_NQR_line_MHz": 4.31}, "Cr2": {"Vzz_1e21_V_per_m2": -2.07, "asymmetry": 0.92, "isotope": "53Cr", "quadrupole_coupling_size_MHz": 7.51, "highest_NQR_line_MHz": 4.25}, "B1": {"Vzz_1e21_V_per_m2": -0.81, "asymmetry": 0.48, "Vzz_axis": "at 30° to its shortest bond (to B)", "isotope": "11B", "quadrupole_coupling_size_MHz": 0.794, "highest_NQR_line_MHz": 0.412}, "B2": {"Vzz_1e21_V_per_m2": -0.55, "asymmetry": 0.84, "Vzz_axis": "at 18° to its shortest bond (to B)", "isotope": "11B", "quadrupole_coupling_size_MHz": 0.539, "highest_NQR_line_MHz": 0.3}, "B3": {"Vzz_1e21_V_per_m2": -0.59, "asymmetry": 0.68, "Vzz_axis": "along a", "isotope": "11B", "quadrupole_coupling_size_MHz": 0.583, "highest_NQR_line_MHz": 0.313}, "B4": {"Vzz_1e21_V_per_m2": -0.62, "asymmetry": 0.28, "Vzz_axis": "towards a neighbouring B", "isotope": "11B", "quadrupole_coupling_size_MHz": 0.612, "highest_NQR_line_MHz": 0.31}, "B5": {"Vzz_1e21_V_per_m2": -0.58, "asymmetry": 0.4, "Vzz_axis": "towards a neighbouring B", "isotope": "11B", "quadrupole_coupling_size_MHz": 0.569, "highest_NQR_line_MHz": 0.292}, "B6": {"Vzz_1e21_V_per_m2": -0.85, "asymmetry": 0.77, "Vzz_axis": "towards a neighbouring B", "isotope": "11B", "quadrupole_coupling_size_MHz": 0.834, "highest_NQR_line_MHz": 0.456}, "B7": {"Vzz_1e21_V_per_m2": 0.48, "asymmetry": 0.6, "Vzz_axis": "along b", "isotope": "11B", "quadrupole_coupling_size_MHz": 0.47, "highest_NQR_line_MHz": 0.249}, "B8": {"Vzz_1e21_V_per_m2": -0.59, "asymmetry": 0.91, "Vzz_axis": "towards a neighbouring B", "isotope": "11B", "quadrupole_coupling_size_MHz": 0.579, "highest_NQR_line_MHz": 0.327}}}, "ground_state": {"method": "r²SCAN", "program": "dft", "energy_above_hull_meV_per_atom": 10, "magnetic_order": "antiferromagnetic"}, "notes_on_the_results": {"notes": ["By Löwdin's projections, B1's p orbital along the axis of Vzz holds 0.90 electrons, and the two across it 0.86 each on average; B4's p orbital along the axis of Vzz holds 0.88 electrons, and the two across it 0.86 each on average; B6's p orbital along the axis of Vzz holds 0.91 electrons, and the two across it 0.87 each on average. These counts move charge from anions to cations, so they compare only between sites with like neighbours, and to about 0.03 electron. In our tests an imbalance of under 0.2 electron followed the gradient poorly.", "At Y, Sc, Cr1 and Cr2, a coarser mesh of k-points may change the gradient by up to a quarter, or by 0.04 × 10²¹ V/m² where it is small.", "Where the asymmetry is near 1, Vzz's sign and axis say little."]}, "run_times": {"this_property": ["r²SCAN single point with electric field gradients, 2 runs (24 atoms, spin-polarised): 97 s (360 k-points) and 4.1 min (832 k-points) on 16 vCPUs (AMD EPYC).", "r²SCAN single point (24 atoms, 360 k-points, spin-polarised): 2.1 min on 16 vCPUs (AMD EPYC).", "Together these used 2.1 vCPU-hours."]}}